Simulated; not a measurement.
{"formula": "MgCu4P2", "space_group": "R-3m", "property": "relaxed structure and formation energy", "method": {"name": "r²SCAN", "program": "dft", "known_error": "On compounds other than oxides and halides in our tests, it missed measured formation enthalpies by 0.06 eV per atom and volumes by 1.6% on average. Its competing phases and elements may have used any of our builds. Put on one zero, their energies agreed within 0.13 meV per atom in nine of ten, but about one magnetic run in fifty ended in another state."}, "notes": ["A learned potential took the relaxation's first steps, and DFT finished it. No distortion of lower symmetry was looked for, except any that an order of spins or orbitals brings, so the crystal may be unstable against one.", "The hull is built from a list of measured and predicted phases of these elements, in the same method. Most of those were relaxed by a learned potential and then loosely by DFT, which in a few left the potential's cell as it was.", "In our tests the cohesive energies of 22 transition metals missed by 0.4 eV per atom on average, and a compound carries its elements' errors in proportion.", "The states at the Fermi level are averaged over about 0.1 eV.", "A label such as Cu1 counts that element's sites, in the structure's order.", "The formation energy is relative to hcp Mg, fcc Cu and black P (measured enthalpies usually start from red P or else from white P, which lies higher)."], "structure": {"cell": {"a": 3.964, "c": 21.073}, "sites": [["Mg", "3a", 0, 0, 0], ["Cu", "6c", 0, 0, 0.1434], ["Cu", "6c", 0, 0, 0.4224], ["P", "6c", 0, 0, 0.2547]], "relaxed_in": "r²SCAN", "before_relaxation": {"source": "a calculated one from the Alexandria database", "space_group": "R-3m", "cell": {"a": 4.006, "c": 21.075}, "sites": [["Mg", "3a", 0, 0, 0], ["Cu", "6c", 0, 0, 0.1434], ["Cu", "6c", 0, 0, 0.4221], ["P", "6c", 0, 0, 0.2557]]}}, "values": {"formation_energy_eV_per_atom": -0.206, "energy_above_hull_meV_per_atom": 66, "cohesive_energy_eV_per_atom": 3.64, "band_gap_eV": 0.0, "states_at_fermi_level_per_eV_per_atom": 0.15, "unenhanced_sommerfeld_coefficient_mJ_per_K2_per_mol_of_atoms": 0.35, "density_g_per_cm3": 5.91, "volume_Å3_per_atom": 13.66, "magnetic_order": "none", "dimensions_of_bonding": 3, "is_polar": false, "nearest_neighbours_Å": {"Cu–P": 2.3, "Mg–P": 2.83}, "neighbours": {"Mg": "6 P at 2.83 Å and 8 Cu (6 at 2.96 and 2 at 3.02 Å) [MgP₆ octahedron]", "Cu1": "4 P (1 at 2.34 and 3 at 2.67 Å), 6 Cu (3 at 2.49 and 3 at 2.56 Å) and 1 Mg at 3.02 Å [CuP₄ tetrahedron, uneven bonds, angles 96 to 121°]", "Cu2": "3 P at 2.30 Å, 3 Cu at 2.56 Å and 3 Mg at 2.96 Å", "P": "7 Cu (3 at 2.30, 1 at 2.34 and 3 at 2.67 Å) and 3 Mg at 2.83 Å"}, "shortest_distances_of_other_pairs_Å": {"Mg–Mg": 3.96}, "lowest_mixture_of_other_formulas": [{"formula": "Cu2P", "space_group": "Fm-3m", "share_of_atoms": 0.429, "formation_energy_eV_per_atom": -0.123, "structure_is_from": "Alexandria"}, {"formula": "MgCuP", "space_group": "Pnma", "share_of_atoms": 0.429, "formation_energy_eV_per_atom": -0.511, "structure_is_from": "the Materials Project"}, {"formula": "Cu", "share_of_atoms": 0.143}], "energy_above_that_mixture_meV_per_atom": 66}, "notes_on_the_results": {"notes": ["Through its 6 P, Mg shares faces with 2 Cu, edges with 6 Mg and 6 Cu, and corners with 24 Cu. Through its 4 P, Cu1 shares a face with 1 Mg, edges with 6 Cu, and corners with 9 Mg and 12 Cu (Cu–P–Cu 85 to 144°). Through its 3 P, Cu2 shares edges with 3 Mg and 3 Cu, and corners with 3 Mg and 12 Cu (Cu–P–Cu 85 to 144°).", "Another structure of this formula, one built by analogy with a form of CaCu₄P₂, in space group P4_2/mnm, lies 56 meV per atom below the crystal. That structure has a formation energy of −0.262 eV per atom and 13.5 Å³ per atom, and is listed with 14 atoms in its primitive cell. On its own mesh of k-points, that structure's gap is zero in r²SCAN.", "No lower state came from starting with parallel spins.", "Its electrons could fill whole bands, but these overlap the next by at least 0.70 eV."]}, "run_times": {"relaxation_and_ground_state": ["The learned potential PET-MAD, first guess at the structure, which DFT may not use (7 atoms): 21 s on 4 vCPUs (Intel Xeon).", "r²SCAN single point, 5 runs (7 atoms): from 6 s (108 k-points, spin-polarised) to 13 s (1,323 k-points) on 4 vCPUs (Intel Xeon), summing to 48 s.", "r²SCAN relaxation (7 atoms, 400 k-points, 6 steps): 13 s on 4 vCPUs (Intel Xeon).", "r²SCAN single point with band energies (7 atoms, 500 k-points, bands at 266 k-points): 16 s on 4 vCPUs (Intel Xeon).", "Together these used 6.5 vCPU-minutes."]}}